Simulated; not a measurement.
{"formula": "Ba2GeTe2Se2", "space_group": "P2_1/m", "property": "dielectric response", "method": {"name": "r²SCAN perturbation theory for the field, and r²SCAN+rVV10 finite displacements for the vibrations, at 0 K", "program": "dft", "known_error": "In our tests against measurements, in r²SCAN, electronic permittivities of main-group and closed-shell compounds were typically 4% too high (65 crystals), and static ones under 20 were 4% off (85, mostly measured at room temperature)."}, "notes": ["In our tests on crystals that have gaps under 1.5 eV and no Pb or Bi, the electronic permittivity was up to 40% off.", "The indices and the reflectance, at normal incidence, hold well below the gap and above the vibrations, and the polarisability is by Clausius and Mossotti's relation. A single permittivity is a mean over directions, and the single index and the reflectance follow from the mean electronic permittivity. The principal indices are listed lowest first, and the birefringence is their spread.", "Tensors have x along a and y in the plane of a and b, and a Born tensor is that of the atom at its site's listed position, with a row for each direction of the field. An element's sites are numbered in the structure's order.", "The listed frequencies are harmonic, at Γ and transverse, with each degenerate set given once. Stability away from Γ wasn't calculated.", "The values leave out spin–orbit coupling.", "The remaining notes are on the crystal's structure and ground state.", "Without spin–orbit coupling, a narrow gap in r²SCAN+rVV10 of a compound of Sb, Te, Hg or Tl can be too wide as well as too narrow.", "With spin–orbit coupling a gap in r²SCAN+rVV10 is usually too narrow, so it needn't be nearer the real one than the gap without."], "caution": "Some of these results are doubtful; see the notes after them.", "structure": {"cell": {"a": 7.429, "b": 7.211, "c": 9.296, "beta": 108.36}, "sites": [["Ba", "2e", 0.219, 0.25, 0.0546], ["Ba", "2e", 0.2292, 0.25, 0.5568], ["Ge", "2e", 0.7856, 0.25, 0.1989], ["Te", "2e", 0.6062, 0.25, 0.3955], ["Te", "2e", 0.6144, 0.25, 0.9112], ["Se", "4f", 0.0039, 0.0041, 0.7458]], "relaxed_in": "r²SCAN+rVV10", "starting_structure": "a calculated one from the Materials Project"}, "values": {"static_permittivity": 12.4, "electronic_permittivity": 6.33, "ionic_permittivity": 6.08, "refractive_index": 2.52, "principal_refractive_indices": [2.465, 2.489, 2.591], "birefringence": 0.125, "reflectance_below_the_gap": 0.186, "electronic_polarisability_Å3_per_formula_unit": 36.1, "static_permittivity_tensor": [[11.6, 0, 0.4], [0, 13.9, 0], [0.4, 0, 11.7]], "electronic_permittivity_tensor": [[6.13, 0, -0.18], [0, 6.2, 0], [-0.18, 0, 6.66]], "born_charges_e": [{"site": "Ba1", "mean": 2.54, "tensor": [[2.87, 0, -0.27], [0, 2.6, 0], [-0.04, 0, 2.14]]}, {"site": "Ba2", "mean": 2.92, "tensor": [[2.6, 0, 0.24], [0, 2.75, 0], [-0.02, 0, 3.4]]}, {"site": "Ge", "mean": 2.3, "tensor": [[2.17, 0, -0.29], [0, 1.95, 0], [-0.23, 0, 2.78]]}, {"site": "Te1", "mean": -2.09, "tensor": [[-2.51, 0, 0.6], [0, -1.57, 0], [0.82, 0, -2.18]]}, {"site": "Te2", "mean": -1.92, "tensor": [[-1.64, 0, -0.28], [0, -1.47, 0], [-0.55, 0, -2.64]]}, {"site": "Se", "mean": -1.87, "tensor": [[-1.74, -0.03, 0], [0.13, -2.13, 0.07], [0.01, -0.02, -1.75]]}], "infrared_active_frequencies_cm-1": [42, 50, 60, 64, 67, 82, 85, 88, 91, 107, 108, 112, 134, 147, 174, 239, 272, 272], "permittivity_that_each_adds": [0.54, 1.22, 0.22, 0.23, 0.01, 1.1, 0.09, 0.8, 0.05, 0.26, 0.02, 0.57, 0.32, 0.06, 0.12, 0.27, 0.08, 0.13], "other_optical_frequencies_cm-1": [35, 46, 55, 57, 58, 62, 73, 75, 75, 82, 83, 88, 96, 105, 121, 138, 143, 175, 235, 270, 272], "highest_polar_longitudinal_frequency_cm-1": 281}, "ground_state": {"method": "r²SCAN+rVV10", "program": "dft", "energy_above_hull_meV_per_atom": 0, "magnetic_order": "none"}, "notes_on_the_results": {"notes": ["The least direct gap is only 1.12 eV in r²SCAN, whose gaps are usually too narrow, so the electronic permittivity and the figures that follow from it may be too large. In our tests r²SCAN's ε∞ was 7% above measurement in GaAs, but 29% in Cu₂O, whose band edge has d states.", "Of the 6.08 that the ions add to the mean permittivity, 1.22 comes from the vibration at 50 cm⁻¹ (kinetic energy 55% Te, 27% Ba and 17% Se), 1.10 from that at 82 cm⁻¹ (57% Ba and 36% Te) and 0.80 from that at 88 cm⁻¹ (47% Ba, 40% Te and 11% Ge). The lowest vibration that adds 0.1 or more is at 42 cm⁻¹ (71% Te and 24% Ba), and adds 0.54. The polar vibrations' mean frequency, weighted by what each adds and taken over inverse squares, is 69 cm⁻¹.", "The lowest optical vibration's kinetic energy is 40% Ba, 37% Te and 17% Se, and the highest one's 58% Ge and 41% Se.", "The structure's symmetry forbids piezoelectricity."]}, "run_times": {"this_property": ["r²SCAN+rVV10 finite-difference Γ-point phonons with their ground state (14 atoms, 60 k-points): 5.0 min on 16 vCPUs (AMD EPYC).", "r²SCAN DFPT permittivity and Born charges with their ground state (14 atoms, 60 k-points, further k-points of its own for the field's response): 3.7 min on 16 vCPUs (AMD EPYC).", "Together these used 2.3 vCPU-hours."]}}